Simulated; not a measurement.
{"step": "AlH2(Me-amd)* → AlH2* + Me-amd*", "abbreviations": {"Me-amd": "N,N'-dimethylacetamidinate, C4H9N2"}, "face": "Rh(111)", "about": "Part of a network of reactions for the thermal atomic layer deposition of Rh on itself. The slab was cut from the crystal at rev-vdW-DF2's lattice (a = 3.811 Å), and is 6.6 Å thick, with its lowest 50% of atoms held. In rev-vdW-DF2's tests of this slab with Cl, CO and an adatom, a finer k-mesh than the energies' moved an energy of adsorption by up to 0.01 eV (0.6%), a wider cell (where the site was the same) by 0.04 eV (2.1%), and more held layers by 0.06 eV (3.0%), where the percentages are of those energies' mean size. The clean slab has no moment in rev-vdW-DF2, but r²SCAN+rVV10 has a magnetic state that is 3 meV an atom lower, which isn't used.", "method": "Plane-wave PAW DFT in our DFT code. rev-vdW-DF2 made the structures and vibrations, from starts that learned potentials proposed, and r²SCAN+rVV10, optB88-vdW and RPBE are single points on those structures. optB88-vdW is close kin to rev-vdW-DF2, so their agreement shows little, and RPBE has no dispersion, so it binds large fragments too weakly. A star marks what is adsorbed. Each fragment is alone in its cell on a clean face, where a film that grows is crowded and rough. Energies are electronic, with no zero-point energy unless they say so. The slab is Rh64, with its lowest 32 atoms held, in a cell of 1.01 nm² by 25 Å, with a dipole correction. Its k-mesh is 2×2 shifted for structures and 3×3 shifted for energies, which are extrapolated from a Gaussian smearing of 0.2 eV. Each energy had a search for lower electronic states. rev-vdW-DF2's also tested for a magnet, and the other methods have spin only where it found one. Wavenumbers are with the slab held still, so by the reduced mass the stretch of a bond to one of its atoms is too low, by up to about half where that atom is much the lighter. Reactants and products are each at their lowest found, and apart, from runs that aren't among those timed here. Free molecules and solids were relaxed in rev-vdW-DF2 too, in cells and meshes of their own, and each method has one cutoff for them and the slab. Atoms count as bonded within 1.22 times the sum of their covalent radii plus 0.1 Å, and hollows of different stacking aren't told apart.", "search": "The learned potential PET-MAD began 32 scans, and refined the lowest, which it also tried at 24 other places. Another learned potential climbed from 32 copies of the lowest tops. A second search began from a low pose of AlH2(Me-amd)* that DFT had relaxed. DFT tried 1 of the lowest paths, and a lower one may exist. Moves between sites and conformers are taken to be faster than the step. One calculator jumped between all these structures, which is the likely cause of any warning on its trajectory's energy.", "known_errors": ["Against 15 barriers of small molecules on Ru, Rh, Ir and NiAl, derived from measurements (three are those of functionals that match molecular beams, one of them RPBE), the mean absolute error was 0.41 eV (46% of the mean size) in rev-vdW-DF2, 0.50 (55%) in r²SCAN+rVV10, 0.35 (39%) in optB88-vdW and 0.16 (18%) in RPBE. On average rev-vdW-DF2 put the 7 from the gas 0.56 eV (77%) too low, the 5 splittings on the surface 0.29 eV (31%) too low and the 3 recombinations 0.28 eV (22%) too high. In rev-vdW-DF2, 29 differences between them of over 0.2 eV (0.87 on average) were 58% off, and 86% had the right sign. So rev-vdW-DF2 missed our pass mark (0.2 eV and 25%, with differences under 50% off and 85% right in sign). RPBE met it. Trends between faces are barely tested. No measured case had a halogen, a precursor or a large ligand, or was on Mo or a silicide.", "In all 26 whole reactions that were checked against tabulated enthalpies (of metal halides, carbonyls and RuO₄), all four methods put the way from the gaseous precursor to the film too far uphill, by a mean 1.6 to 1.9 eV a molecule (47% to 57% of the mean size). Their spread doesn't show this error, and how it's shared among the steps is unknown.", "A random 162 steps were searched again on PET-MAD alone, about three times as hard and from another seed. In rev-vdW-DF2 its top was over 0.1 eV lower (about 14% of a typical barrier) in 24, and that much higher in 11. Only 10 of the lower ones were converged saddles that lead to the products, and those were at most 0.5 eV lower.", "As a test of the program alone, VASP made r²SCAN+rVV10 single points on the same structures for 1099 steps of smaller fragments without spin. Its barriers differed from our DFT code's by a mean 0.004 eV (0.6% of their mean size), and by at most 0.03."], "outcome": "The top is a saddle that was converged on DFT's forces, with a negative curvature along its mode. DFT relaxations from its two sides gave the structures before and after it. Those could stop at 0.05 eV/Å, so either may be a shelf and no true minimum.", "top_above_the_reactants_eV": {"rev-vdW-DF2": 0.67, "r²SCAN+rVV10": 0.7, "optB88-vdW": 0.66, "RPBE": 1.5, "range": "0.84 eV, 95% of their mean size (0.04 eV without RPBE)"}, "top_above_the_free_molecule_eV": {"rev-vdW-DF2": -2.99, "r²SCAN+rVV10": -3.47, "optB88-vdW": -2.91, "RPBE": -1.12, "range": "2.35 eV, 90% of their mean size (0.56 eV without RPBE)", "signs": "agree"}, "reaction_energy_eV": {"rev-vdW-DF2": 0.61, "r²SCAN+rVV10": 0.62, "optB88-vdW": 0.6, "RPBE": 1.31, "range": "0.71 eV, 90% of their mean size (0.02 eV without RPBE)", "signs": "agree"}, "rates": {"about": "By transition-state theory, at kT/h over the highest in free energy of the top and the two sides, with no tunnelling, diffusion or count of equivalent paths. Where two fragments meet, a constant is per site, and is to be multiplied by both coverages. The adsorbate's atoms vibrate harmonically on a rigid slab, with imaginary modes and those under 50 cm⁻¹ raised to that, which understates the entropy of what is loosely bound.", "°C": [200, 300, 400], "forward": {"rev-vdW-DF2_zero_point_change_to_the_top_eV": 0.02, "rev-vdW-DF2_prefactor_over_the_top_at_300_°C_per_s": "1.3e+10", "log10_rate_constant_per_s": {"rev-vdW-DF2": [2.8, 4.0, 4.9], "r²SCAN+rVV10": [2.5, 3.8, 4.7], "optB88-vdW": [3.0, 4.1, 5.0], "RPBE": [-6.1, -3.3, -1.4], "range": [9.1, 7.4, 6.4], "range_without_RPBE": [0.5, 0.3, 0.3]}}, "backward": {"rev-vdW-DF2_zero_point_change_to_the_top_eV": 0.01, "rev-vdW-DF2_prefactor_over_the_top_at_300_°C_per_s": "9.7e+11", "log10_rate_constant_per_s": {"rev-vdW-DF2": [11.2, 11.3, 11.4], "r²SCAN+rVV10": [11.1, 11.2, 11.3], "optB88-vdW": [11.3, 11.4, 11.5], "RPBE": [9.9, 10.2, 10.5], "range": [1.4, 1.2, 1.0], "range_without_RPBE": [0.2, 0.2, 0.2]}}, "from_the_gas": {"about": "Of an ideal gas that is trapped at every collision, and then either leaves or takes this step, on 15 sites a nm².", "collisions_per_site_and_s_at_10_Pa": [7600.0, 6900.0, 6300.0], "log10_chance_per_collision": {"rev-vdW-DF2": [0.0, 0.0, 0.0], "r²SCAN+rVV10": [0.0, 0.0, 0.0], "optB88-vdW": [0.0, 0.0, 0.0], "RPBE": [0.0, 0.0, 0.0], "range": [0.0, 0.0, 0.0], "range_without_RPBE": [0.0, 0.0, 0.0]}}}, "in_rev-vdW-DF2": {"apart": {"AlH2(Me-amd)*": "Al to 3 Rh; H to 1 Rh (×2)", "AlH2*": "Al to 3 Rh; H to 1 Rh", "Me-amd*": "N to 1 Rh (×2)"}, "along_the_path": {"before": {"eV_against_the_top_on_the_structures_mesh": -0.23, "parting_Al1–N12_Å": 2.03, "bonded": "Al to 3 Rh; N to 1 Rh (×2); H to 1 Rh"}, "top": {"eV_against_the_top_on_the_structures_mesh": 0.0, "parting_Al1–N12_Å": 2.69, "bonded": "Al to 3 Rh; N to 1 Rh (×2); H to 1 Rh"}, "after": {"eV_against_the_top_on_the_structures_mesh": -0.06, "parting_Al1–N12_Å": 3.37, "bonded": "Al to 3 Rh; N to 1 Rh (×2); H to 1 Rh"}}, "at_the_top": {"bonds_to_the_slab_Å": {"Al1–Rh(s)": [2.4, 2.41, 2.73], "N6–Rh(s)": [2.05], "N12–Rh(s)": [2.07], "H17–Rh(s)": [1.62]}, "own_bonds_Å": {"C2–N6": 1.47, "N6–C7": 1.33, "C7–C8": 1.51, "C7–N12": 1.36, "N12–C13": 1.47, "Al1–H17": 2.01, "Al1–H18": 1.6}, "bader_charge_e": 0.72, "bader_charges_e": {"Al1": 1.97, "C2": 0.32, "N6": -1.06, "C7": 1.0, "C8": 0.02, "N12": -1.08, "C13": 0.31}, "work_function_eV": {"clean": 5.43, "with_it": 4.14}, "d_band_centre_of_the_bonded_atoms_when_clean_eV": -1.77, "largest_move_of_a_slab_atom_Å": 0.13, "wavenumbers_cm-1": "133i 48 77 99 106 135 183 195 203 244 248 255 286 334 371 390 438 445 486 520 542 568 618 808 957 1001 1015 1065 1073 1092 1121 1127 1333 1353 1365 1391 1403 1415 1419 1423 1437 1456 1492 1814 1835 2876 2890 2932 2946 2954 2966 2976 3013 3085", "structure_Å": "Al1 0.00 0.00 1.95; C2 -0.52 4.59 2.91; H3 -0.01 4.23 3.82; H4 -1.25 5.37 3.17; H5 0.25 5.06 2.27; N6 -1.14 3.49 2.16; C7 -1.83 2.57 2.82; C8 -2.14 2.73 4.29; H9 -1.91 3.74 4.64; H10 -3.21 2.56 4.46; H11 -1.58 2.00 4.89; N12 -2.26 1.44 2.19; C13 -3.16 0.56 2.94; H14 -3.30 -0.37 2.37; H15 -4.16 1.01 3.07; H16 -2.75 0.29 3.92; H17 -1.32 -1.48 1.64; H18 0.15 0.01 3.54; Rh(s) 1.68 -1.04 0.06; Rh(s) 0.36 1.34 -0.01; Rh(s) -1.07 -1.10 0.09; Rh(s) -1.04 3.62 0.12; Rh(s) -2.38 1.32 0.13"}}, "notes": ["No barrier was sought between the gas and its adsorbed state."], "doubts": ["Some of these results are doubtful; see the notes after them."], "notes_on_the_results": {"doubts": ["AlH2(Me-amd)* is 0.43 eV higher in rev-vdW-DF2 in the lowest pose found with no bond past the usual limit.", "AlH2* is 0.18 eV higher in rev-vdW-DF2 in the lowest pose found with no bond past the usual limit."]}, "run_times": ["a search for a fragment's poses with the learned potential PET-MAD (82 atoms): 981 s on 16 vCPUs (Intel Xeon).", "a search for a step's saddles with the learned potential PET-MAD, 2 runs (82 atoms): 1,157 to 1,662 s each on 16 vCPUs (AMD EPYC, Intel Xeon).", "rev-vdW-DF2 search for a saddle and its ends in our DFT code, with the learned potential PET-MAD choosing the steps, 2 runs (82 atoms): 282 to 1,711 s each on 16 vCPUs (AMD EPYC, Intel Xeon).", "rev-vdW-DF2 relaxation of a slab in our DFT code (64 atoms): 27 s on 16 vCPUs (AMD EPYC).", "rev-vdW-DF2 single point on a slab in our DFT code, with a search for lower electronic states, 3 runs (64 to 82 atoms): 18 to 319 s each on 16 vCPUs (AMD EPYC).", "r²SCAN+rVV10 single point on a slab in our DFT code, with a search for lower electronic states, 2 runs (64 to 82 atoms): 101 to 136 s each on 16 vCPUs (AMD EPYC).", "optB88-vdW single point on a slab in our DFT code, with a search for lower electronic states, 2 runs (64 to 82 atoms): 40 to 53 s each on 16 vCPUs (AMD EPYC).", "RPBE single point on a slab in our DFT code, with a search for lower electronic states, 2 runs (64 to 82 atoms): 29 to 51 s each on 16 vCPUs (AMD EPYC).", "searches for saddles and their ends with a learned potential, and not DFT (82 atoms): 18 s on one shared H100.", "rev-vdW-DF2 force constants of an adsorbate by finite differences in our DFT code, 3 runs (82 atoms): 487 to 530 s each on 16 vCPUs (AMD EPYC)."]}